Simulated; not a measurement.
{"formula": "Cu3In2GaSe6", "space_group": "C2", "property": "point defect", "of": {"defect": "Ni on Cu's site", "site": ["Cu", "4c", 0.1661, 0.502, 0.3288]}, "method": {"name": "DD-RSH-CAM supercell at one k-point, with the atoms held where r²SCAN left them after a search in PBEsol, and corrected for its size", "program": "VASP 6.6.1, with our DFT code for the band gap and the permittivities, and pydefect 0.10.1 for the correction", "known_error": "Only four levels of V to Ni in semiconductors were checked, which were 0.5 eV from measured ones on average and up to 1.2."}, "notes": ["Where Ni has a partly filled d or f shell, its levels are less sure, since its structures and spins come from semilocal functionals, and a hybrid too can misplace such a shell.", "Only the nearest neighbours are listed, so longer bonds may be left out.", "The remaining notes are on the crystal's structure and ground state.", "r²SCAN puts Cu's and Ag's filled d levels too high, so such a compound's gap is typically 0.6 to 1.1 eV too narrow, and can close."], "caution": "Some of these results are doubtful; see the notes after them.", "structure": {"cell": {"a": 8.107, "b": 11.491, "c": 12.828, "beta": 108.41}, "sites": [["Cu", "2a", 0, 0, 0], ["Cu", "2b", 0, 0.2508, 0.5], ["Cu", "4c", 0.1661, 0.502, 0.3288], ["Cu", "4c", 0.1717, 0.7517, 0.8412], ["In", "2a", 0, 0.501, 0], ["In", "2b", 0, 0.7516, 0.5], ["In", "4c", 0.1656, 1.0014, 0.3295], ["Ga", "4c", 0.1659, 0.2509, 0.8318], ["Se", "4c", 0.0745, 0.6287, 0.6802], ["Se", "4c", 0.0765, 0.8686, 0.1552], ["Se", "4c", 0.089, 0.3692, 0.1752], ["Se", "4c", 0.0968, 0.1321, 0.6652], ["Se", "4c", 0.2306, 0.3798, 0.4897], ["Se", "4c", 0.2326, 0.1303, -0.0034]], "relaxed_in": "r²SCAN", "starting_structure": "a calculated one from the Materials Project"}, "values": {"host_band_gap_eV": 1.38, "stable_charges": [1, 0], "further_charges_may_be_stable": true, "transition_levels": [{"charges": "+1/0", "above_valence_band_eV": null, "below_conduction_band_eV": null}]}, "ground_state": {"method": "r²SCAN", "program": "our DFT code", "energy_above_hull_meV_per_atom": 4, "magnetic_order": "none"}, "notes_on_the_results": {"notes": ["Those differ slightly, which adds to the error of any difference between the runs, and can by itself fail a check.", "Charges from +3 to −1 were calculated, in a supercell of 72 atoms whose images lie 11.5 Å apart. There, at one mean-value k-point, away from Γ, VASP relaxed 24 defect structures with PBEsol, and then, with r²SCAN, the best at each charge that the defect held. A relaxation stops, often at its first step in the second functional, once it is predicted to gain under 4 meV more in the first or 8 meV in the second, and that gain is counted. One that runs out of steps may have up to 50 meV left. The size correction (after Kumagai and Oba) uses a static permittivity of 11.7 to 12.3 by axis, from our DFT code's perturbation theory with r²SCAN. That functional gives this crystal a direct gap of only 0.20 eV, so the permittivity is a rough one, from a coarse k-mesh that avoids the points of high symmetry. Of three sites it is on the one that is lowest at a charge of +1, by 0.02 and 0.04 eV in PBEsol. Its other charges were started only there, and on another site its levels may differ. Of the four sites that Cu has, only three were calculated.", "VASP then ran DD-RSH-CAM on four of the defect's structures and on the perfect cell, with the atoms held. Those are the states that were stable in r²SCAN or might become so, with any other spin that lay lowest in PBEsol but that neither of the two could hold, and the hybrid hasn't tested any other charge. The valence-band top is the perfect cell's highest level, moved by r²SCAN's step from its k-point to the true top, and the gap of 1.4 eV is DD-RSH-CAM's by our DFT code. DD-RSH-CAM's share of exact exchange falls from 100% at short range to 9% at long range, which is the inverse of the crystal's electronic permittivity, and is half way between at 0.4 Å. In our tests DD-RSH-CAM gives Cu₂O its measured gap, but makes those of CuCl, CuBr and CuI 0.5 to 0.8 eV too wide.", "As the Fermi level rises through the gap, the defect's charge goes from +1 to 0. (+1/0) isn't settled: at a charge of 0, a further electron may well be held like the one before it, but this method can't show by how much. It isn't known whether the defect can turn negative.", "Counting from the valence-band top, the study from r²SCAN's energies, in HSE06's gap of 1.0 eV, has (+1/0) at 0.66 eV. That puts (+1/0) 0.29 eV below HSE06's conduction-band bottom.", "At a charge of +1, with two unpaired electrons and 96% of the atoms' spin on one Ni, it has 4 Se at 2.40 Å, where Cu had 4 Se at 2.41 Å.", "In DD-RSH-CAM some of the charge is in a band at a charge of +3, so that state is left out.", "These further numbers aren't settled. By DD-RSH-CAM's own states, at +3, +1, 0 and −1, (+1/0) lies 0.32 eV inside the conduction band."]}, "run_times": {"this_property": ["Our DFT code, r²SCAN DFPT permittivity and Born charges with their ground state (24 atoms, 75 k-points, 768-point k-mesh for the field's response in a reduced basis): 36 min on 32 vCPUs (AMD EPYC).", "Our DFT code, r²SCAN DFPT permittivity and Born charges with their ground state (24 atoms, 18 k-points): 20 min on 16 vCPUs (AMD EPYC).", "Our DFT code, r²SCAN DFPT permittivity and Born charges with their ground state (24 atoms, 288 k-points, further k-points of its own for the field's response): 16 min on 16 vCPUs (AMD EPYC).", "Our DFT code, RPA@r²SCAN dielectric matrix at one q-point with its ground state (24 atoms, 2 k-points, 2,365 empty bands, 100 eV screening cutoff): 2.5 min on 16 vCPUs (AMD EPYC).", "Our DFT code, DD-RSH-CAM single point (24 atoms, 30 k-points): 9.4 min on 32 vCPUs (AMD EPYC).", "Our DFT code, r²SCAN single point (24 atoms, 18 k-points): 31 s on 4 vCPUs (AMD EPYC).", "Our DFT code, HSE06 single point, 2 runs (24 atoms, 30 k-points): 5.0 to 5.2 min each on 32 vCPUs (AMD EPYC).", "Our DFT code, HSE06 single point with band energies (24 atoms, 30 k-points, bands at 5 k-points): 8.4 min on 32 vCPUs (AMD EPYC).", "Our DFT code, r²SCAN single point with band energies (24 atoms, 45 k-points, bands at 4 k-points): 22 s on 16 vCPUs (AMD EPYC).", "Our DFT code, r²SCAN DFPT Γ-point phonons with their ground state (24 atoms, 18 k-points): 3.8 min on 16 vCPUs (AMD EPYC).", "pydefect, finite-size charge corrections, 30 runs: 2 to 4 s each on 4 vCPUs (AMD EPYC), summing to 94 s.", "Its runs, timed or not, include those on the perfect crystal, and the semilocal search for the defect's structures."]}}